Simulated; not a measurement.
{"formula": "SrPb4Se5", "space_group": "Immm", "property": "relaxed structure and formation energy", "method": {"name": "r²SCAN+rVV10", "program": "dft"}, "notes": ["A learned potential took the relaxation's first steps, and DFT finished it. No distortion of lower symmetry was looked for, except any that an order of spins or orbitals brings, so the crystal may be unstable against one.", "The values with spin–orbit coupling rest on a further run, with no atom moved. All the others leave it out. In our tests on four compounds of Pb, formation energies lay 0.12 eV per atom below measured enthalpies on average without the coupling, and 0.03 below with it.", "The hull is built from a list of measured and predicted phases of these elements, in the same method. Most of those were relaxed by a learned potential and then loosely by DFT, which in a few left the potential's cell as it was.", "Without spin–orbit coupling, which lowers free atoms of Tl, Pb, Bi and Po, the cohesive energy is too high.", "A label such as Pb1 counts that element's sites, in the structure's order.", "The formation energy is relative to fcc Sr (ferromagnetic in r²SCAN+rVV10, unlike the real metal; the moments lower that metal by about 8 meV per Sr atom), fcc Pb and trigonal Se.", "Our list of phases has no other structure of this formula, so none was compared.", "Without spin–orbit coupling, the gap in r²SCAN+rVV10 of a compound of Pb, Bi or Po can be far wider than the real one, as it is in PbTe and Bi₂Te₃.", "With spin–orbit coupling a gap in r²SCAN+rVV10 is usually too narrow, so it needn't be nearer the real one than the gap without."], "structure": {"cell": {"a": 4.364, "b": 6.16, "c": 21.807}, "sites": [["Sr", "2a", 0, 0, 0], ["Pb", "4i", 0, 0, 0.2006], ["Pb", "4i", 0, 0, 0.3996], ["Se", "2d", 0.5, 0, 0.5], ["Se", "4j", 0.5, 0, 0.1008], ["Se", "4j", 0.5, 0, 0.3005]], "relaxed_in": "r²SCAN+rVV10", "before_relaxation": {"source": "a calculated one from the Alexandria database", "space_group": "Immm", "cell": {"a": 4.403, "b": 6.221, "c": 22.069}, "sites": [["Sr", "2a", 0, 0, 0], ["Pb", "4i", 0, 0, 0.2006], ["Pb", "4i", 0, 0, 0.3997], ["Se", "2d", 0.5, 0, 0.5], ["Se", "4j", 0.5, 0, 0.1005], ["Se", "4j", 0.5, 0, 0.3003]]}}, "values": {"formation_energy_eV_per_atom": -1.009, "energy_above_hull_meV_per_atom": 6, "cohesive_energy_eV_per_atom": 3.79, "band_gap_eV": 1.16, "gap_is_direct": true, "least_direct_gap_eV": 1.16, "density_g_per_cm3": 7.43, "volume_Å3_per_atom": 29.31, "magnetic_order": "none", "formation_energy_with_spin_orbit_eV_per_atom": -0.92, "band_gap_with_spin_orbit_eV": 0.52, "least_direct_gap_with_spin_orbit_eV": 0.52, "dimensions_of_bonding": 3, "is_polar": false, "nearest_neighbours_Å": {"Pb–Se": 3.07, "Sr–Se": 3.08}, "neighbours": {"Sr": "6 Se (2 at 3.08 and 4 at 3.10 Å) [SrSe₆ octahedron]", "Pb1": "6 Se at 3.08 Å [PbSe₆ octahedron]", "Pb2": "6 Se (2 at 3.07, 2 at 3.08 and 2 at 3.09 Å) [PbSe₆ octahedron]", "Se1": "2 Sr at 3.08 Å and 4 Pb at 3.09 Å", "Se2": "4 Pb at 3.08 Å and 2 Sr at 3.10 Å", "Se3": "6 Pb (2 at 3.07 and 4 at 3.08 Å)"}, "lowest_mixture_of_other_formulas": [{"formula": "PbSe", "space_group": "Fm-3m", "share_of_atoms": 0.6, "formation_energy_eV_per_atom": -0.669, "structure_is_from": "the Materials Project"}, {"formula": "SrPbSe2", "space_group": "P4/mmm", "share_of_atoms": 0.4, "formation_energy_eV_per_atom": -1.533, "structure_is_from": "Alexandria"}], "energy_above_that_mixture_meV_per_atom": 6}, "notes_on_the_results": {"notes": ["Through its 6 Se, Sr shares edges with 2 Sr and 10 Pb, and corners with 2 Sr (Sr–Se–Sr 180°) and 4 Pb. Through its 6 Se, Pb1 shares edges with 1 Sr and 11 Pb, and corners with 2 Sr and 4 Pb (Pb–Se–Pb 179 to 180°). Through its 6 Se, Pb2 shares edges with 4 Sr and 8 Pb, and corners with 6 Pb (Pb–Se–Pb 180°).", "The relaxed crystal is itself among the listed phases, one from Alexandria.", "No moments survive from a start with parallel spins.", "The band gap is direct, at a point near k = (0, 0.46, 0). Here k is in the reciprocal axes of the conventional cell."], "on_the_method": {"known_error": "On compounds with a large volume per atom in our tests, it missed measured formation enthalpies by 0.06 eV per atom and volumes by 1.7% on average. Its competing phases and elements may have used any of our builds. Put on one zero, their energies agreed within 0.13 meV per atom in nine of ten, but about one magnetic run in fifty ended in another state."}}, "run_times": {"relaxation_and_ground_state": ["The learned potential PET-MAD, first guess at the structure, which DFT may not use (10 atoms): 9 s on 4 vCPUs (AMD EPYC).", "r²SCAN+rVV10 single point, 3 runs (10 atoms): from 13 s (36 k-points, spin-polarised) to 20 s (200 k-points) on 4 vCPUs (Intel Xeon), summing to 47 s.", "r²SCAN+rVV10 relaxation (10 atoms, 36 k-points, 4 steps): 19 s on 4 vCPUs (Intel Xeon).", "r²SCAN+rVV10 single point with band energies, 2 runs (10 atoms, 36 k-points): 5 s (bands at 47 k-points) and 8 s (bands at 62 k-points) on 16 vCPUs.", "r²SCAN+rVV10 single point with band energies, 2 runs (10 atoms, 36 k-points): 19 s (bands at 28 k-points) and 20 s (bands at 10 k-points) on 4 vCPUs (Intel Xeon).", "r²SCAN+rVV10+SOC single point with band energies, 2 runs (10 atoms, 25 k-points): 5 s (bands at 10 k-points) and 7 s (with a search for the band edges over many further k-points) on 16 vCPUs (AMD EPYC).", "Together these used 14 vCPU-minutes."]}}